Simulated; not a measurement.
{"formula": "CaLa2Te2", "space_group": "P4/mbm", "property": "magnetic ground state among collinear orders", "method": {"name": "r²SCAN+rVV10", "program": "dft", "known_error": "On metals with no moment on V to Ni or in an f shell in our tests, it told rightly whether a magnet has a net moment or is an antiferromagnet in 4 of 7, gave moments to 7 of 18 that have no magnetic order, and made weak magnets' moments several times too large. Its competing phases and elements may have used any of our builds. Put on one zero, their energies agreed within 0.13 meV per atom in nine of ten, but about one magnetic run in fifty ended in another state."}, "notes": ["The moments are spins alone, and a site's is that within a sphere whose radius is about 0.4 of its atom's shortest bond.", "The values with spin–orbit coupling rest on a further run, with no atom moved and the spins started along c. All the others leave it out."], "caution": "Some of these results are doubtful; see the notes after them.", "values": {"magnetic_order": "antiferromagnetic", "kind_of_order_is_decided_in_this_method": false, "net_moment_μB_per_formula_unit": 0.0, "site_moments_μB": {"La": [0.18, -0.18, 0.08, -0.08]}, "with_spin_orbit": {"sizes_of_spin_moments_μB": {"La": 0.14}}, "without_it_on_the_same_k_points": {"sizes_of_spin_moments_μB": {"La": {"from": 0.09, "to": 0.19}}}, "list_of_orders": [{"order": "parallel spins", "energy_meV_per_magnetic_atom": 0}, {"order": "the ground state's order (spins opposed in all of the La–La pairs at 6.57 Å)", "energy_meV_per_magnetic_atom": 0.5}, {"order": "no moments", "energy_meV_per_magnetic_atom": 19.4}]}, "structure": {"cell": {"a": 8.636, "c": 4.305}, "sites": [["Ca", "2a", 0, 0, 0], ["La", "4h", 0.1502, 0.6502, 0.5], ["Te", "4g", 0.3494, 0.8494, 0]], "relaxed_in": "r²SCAN+rVV10", "starting_structure": "a calculated one from the Alexandria database"}, "ground_state": {"method": "r²SCAN+rVV10", "program": "dft", "energy_above_hull_meV_per_atom": 103}, "notes_on_the_results": {"notes": ["By their coarse meshes of k-points, the list's energies can be several meV off.", "The magnetic order is undecided, since the lowest states are too close to rank with confidence. One of them has a net moment of 1.0 μB per formula unit, and the values are for another. Spins are parallel out to 5.66 Å, and opposed in all of the La–La pairs at 6.58 Å and in all at 7.86 Å. The spins form alternating (110) layers, 6.1 Å apart. DFT often gives a metal weak moments that the real one lacks, so this one's may not be real.", "This is the lowest state found from 12 collinear starts. The list's distances and energies, per magnetic atom, are from rougher runs with fewer k-points, on the structure relaxed from parallel spins. With the two compared states relaxed and with the full k-points, this state lies 1.2 meV per magnetic atom below parallel spins. The atoms that count as magnetic here are half of the La.", "In its magnetic order, a distortion strains the crystal by up to 0.2%, which is averaged out in the structure that is given."]}}